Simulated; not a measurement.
{"formula": "La2Zn5In", "space_group": "Cmcm", "property": "plasma frequency and Fermi velocity", "method": {"name": "r²SCAN", "program": "The DFT code and BoltzTraP2 26.3.1", "known_error": "In our tests on 28 metals, its plasma frequencies missed the measured ones by 13% in the median and were mostly too high, most of all in the magnets Fe and FeSn, at 1.7 and 2.6 times the measured."}, "notes": ["BoltzTraP2 interpolated the bands from 1848 irreducible k-points. The sums over the Fermi surface are at 300 K, without spin–orbit coupling. The plasma frequency is Drude's, unscreened. All electrons are taken to have one mean free path λ, which isn't calculated. Correlations that make electrons heavier are left out."], "values": {"plasma_frequency_eV": 2.6, "rms_fermi_velocity_1e5_m_per_s": 3.47, "resistivity_times_mean_free_path_1e-16_ohm_m2": 27.4, "lowest_plasma_frequency_eV": 2.24, "highest_plasma_frequency_eV": 2.92, "resistivity_times_mean_free_path_along_best_axis_1e-16_ohm_m2": 22.9, "resistivity_times_mean_free_path_along_worst_axis_1e-16_ohm_m2": 31.8}, "structure": {"cell": {"a": 4.546, "b": 16.746, "c": 9.125}, "sites": [["La", "4a", 0, 0, 0], ["La", "4c", 0, 0.2097, 0.25], ["Zn", "4c", 0, 0.399, 0.25], ["Zn", "8f", 0, 0.1836, 0.6093], ["Zn", "8f", 0, 0.3449, 0.5128], ["In", "4c", 0, 0.559, 0.25]], "relaxed_in": "r²SCAN", "starting_structure": "a calculated one from the Alexandria database"}, "ground_state": {"method": "r²SCAN", "program": "dft", "energy_above_hull_meV_per_atom": 22, "magnetic_order": "none"}, "notes_on_the_results": {"notes": ["The plasma frequency is 2.92 eV along a, 2.59 along c and 2.24 along b, with a root mean square of 2.60. On their own k-mesh, these sums have 0.47 states per eV and atom at the Fermi level.", "The resistivity times λ is 22.9 × 10⁻¹⁶ Ω m² along a, 29.2 along c and 31.8 along b, with a harmonic mean of 27.4."]}, "run_times": {"this_property": ["r²SCAN single point with band energies, 9 runs (16 atoms, 144 k-points): from 11 s (bands at 56 k-points) to 2.5 min (bands at 1,848 k-points) on 16 vCPUs (AMD EPYC), summing to 7.2 min.", "BoltzTraP2, band interpolation and Boltzmann transport, 5 runs (16 atoms, 8 bands): from 3 s (56 irreducible k-points) to 24 s (1,848 irreducible k-points) on 4 vCPUs (AMD EPYC), summing to 40 s.", "Together these used 2.0 vCPU-hours."]}}